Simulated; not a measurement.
{"formula": "FeCoRh", "space_group": "I4mm", "property": "orbital make-up of the electronic states", "method": {"name": "r²SCAN, with Löwdin's projections of the states", "program": "our DFT code", "known_error": "In our tests on 61 crystals, our DFT code and VASP agreed within 0.05 eV on a centre and 1 point on a share nine times in ten, but another choice of orbitals often changes a share by 10 to 60% of itself, and typically moves a centre by 0.1 eV, or by 0.3 for an early metal's d and 0.7 for a metal's p."}, "notes": ["Our DFT code projects the states on free atoms' orbitals, made orthogonal by Löwdin's method, and our own script averages over energy, so counts and shares are approximate.", "A shell's centre is the mean energy of the middle 80% of its filled states, over all its element's atoms, and its marks are the means around their 10% and 90% points. Its count includes its share of the bonds, so a formally empty shell has one too.", "Energies are from the Fermi level, and states are counted down to −12 eV. A shell may have gaps between its marks, so its centre is a mean and needn't be a level. Weight in a distant band can pull a mark far out, and the centre too.", "Densities of states are of both spins, and are converged to about 5%, except beside narrow peaks and in dips. Those at the Fermi level are averaged over about 0.1 eV, so beside a steep edge they take in its tail.", "The rest of the states lies in shells that aren't named, such as most elements' outer s, or in no orbital, as between the atoms. Most metals' empty p shells aren't projected on, so their neighbours' counts and shares take in part of that weight.", "The remaining notes are on the crystal's structure and ground state.", "r²SCAN puts the magnetic metals Cr, Fe and Co too low in energy beside many of their compounds, so one that has been made can seem unstable, most of all where that element is among its competing phases.", "r²SCAN can give a metal moments that are too large, or that the real one lacks, and can choose the wrong order."], "caution": "The crystal's structure or ground state is in some doubt; see the notes after the results.", "structure": {"cell": {"a": 2.9, "c": 8.923}, "sites": [["Fe", "2a", 0, 0, 0], ["Co", "2a", 0, 0, 0.3504], ["Rh", "2a", 0, 0, 0.6721]], "relaxed_in": "r²SCAN", "starting_structure": "a calculated one from the Alexandria database"}, "values": {"filled_shells": {"Fe 3d": {"electrons_per_atom": 6.6, "centre_eV": -3.35, "lower_mark_eV": -5.3, "upper_mark_eV": -1.3}, "Co 3d": {"electrons_per_atom": 7.7, "centre_eV": -2.86, "lower_mark_eV": -4.9, "upper_mark_eV": -0.9}, "Rh 4d": {"electrons_per_atom": 8.4, "centre_eV": -2.98, "lower_mark_eV": -5.2, "upper_mark_eV": -0.9}}, "states_at_the_fermi_level_per_eV_per_atom": 0.52, "mean_states_per_eV_per_atom_in_ranges_from_the_fermi_level": {"−1.5 to 0 eV": 0.92, "−0.3 to 0 eV": 0.69, "0 to 0.3 eV": 0.48, "0 to 1.5 eV": 0.86}, "shares_at_the_fermi_level_percent": {"Co 3d": 37, "Rh 4d": 33, "Fe 3d": 17, "the rest": 13}, "states_at_the_fermi_level_per_eV_per_atom_of_its_element": {"Fe 3d": 0.26, "Co 3d": 0.58, "Rh 4d": 0.51}}, "ground_state": {"method": "r²SCAN", "program": "our DFT code", "energy_above_hull_meV_per_atom": 8, "magnetic_order": "ferromagnetic"}, "notes_on_the_results": {"notes": ["Within 1.5 eV of the Fermi level the density of states, per eV and atom and averaged over about 0.1 eV, is highest (1.56) at the upper end of that range. Within 1.5 eV of the Fermi level it is lowest (0.48) at +0.30 eV.", "The remaining notes are on the crystal's structure and ground state.", "The ground state leaves out spin–orbit coupling, which is strong on Rh, and can change or remove the moments, and with them the order and any gap."]}, "run_times": {"this_property": ["Our DFT code, r²SCAN single point with density of states (3 atoms, 13×13×13 k-mesh, 24×24×24 k-mesh for the density of states, spin-polarised): 15 s on 16 vCPUs (AMD EPYC)."]}}